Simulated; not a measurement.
{"formula": "Sr3SnO", "space_group": "Pm-3m", "property": "Bader charges", "method": {"name": "r²SCAN+rVV10, with Bader's analysis of the density", "program": "our DFT code", "known_error": "In our tests on over 100 crystals, our DFT code's and VASP's mean charges of an element differed by 0.01 e in the median, and by about 0.3 e at most, in perchlorates, where our DFT code's match a calculation with all the electrons."}, "notes": ["A Bader charge is not an oxidation state: in a salt it's usually smaller, and in an alloy it also counts how the atoms share the space.", "Our own script averages the atoms' charges, and gives any maximum of the density on a bond between two like atoms of a non-metal or metalloid to those atoms.", "Electrons between the atoms, as in an electride, count as an atom's unless the density has a maximum there.", "The values leave out spin–orbit coupling."], "caution": "The crystal's structure or ground state is in some doubt; see the notes after the results.", "structure": {"cell": {"a": 5.122}, "sites": [["Sr", "3c", 0, 0.5, 0.5], ["Sn", "1a", 0, 0, 0], ["O", "1b", 0.5, 0.5, 0.5]], "relaxed_in": "r²SCAN+rVV10", "starting_structure": "a calculated one from the Materials Project"}, "values": {"mean_charges_e": {"Sr": 1.34, "Sn": -2.46, "O": -1.56}, "mean_basin_volumes_Å3": {"Sr": 20.3, "Sn": 56.9, "O": 16.7}}, "ground_state": {"method": "r²SCAN+rVV10", "program": "our DFT code", "energy_above_hull_meV_per_atom": 0, "magnetic_order": "none"}, "notes_on_the_results": {"notes": ["The remaining notes are on the crystal's structure and ground state.", "The ground state's bands, in r²SCAN+rVV10, touch or overlap only slightly, and that functional can close a real gap."]}, "run_times": {"this_property": ["Our DFT code, r²SCAN+rVV10 single point with Bader charges (5 atoms, 686 k-points): 15 s on 4 vCPUs (AMD EPYC)."]}}